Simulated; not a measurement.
{"subject": "2H-MoTe₂ with O on 2.08% of the Te sites (5.4×10²⁰ cm⁻³)", "series": ["Dopants on 2.08% of the Te sites of 2H-MoTe₂ (5.4×10²⁰ cm⁻³)", "O on Te in 2H-MoTe₂"], "host": {"name": "2H-MoTe₂", "space_group": "P6_3/mmc", "conventional_vectors_ang": {"a": [3.542, 0.0, 0.0], "b": [-1.771, 3.068, 0.0], "c": [0.0, 0.0, 14.181]}, "about": "Its lattice was relaxed beforehand in our DFT code, with r²SCAN+rVV10. It's the bulk layered crystal, and not a monolayer. Where the cell has several layers, only one holds a dopant.", "conduction_edge_at": "0.58 of the way from Γ to K", "valence_edge_at": "Γ"}, "cell": {"about": "One neutral dopant in a periodic cell with the undoped lattice, so the dopants form an ordered array, all of them substitutional, with no pairs, clusters or compensating defects. It doesn't show whether so much can be dissolved, or how much of it would be active in a real sample. In particular, one neutral dopant can't form a negative DX centre by taking another's electron.", "formula": "Mo24Te47O", "nearest_dopants_apart_ang": 12.3, "vectors_ang": [[0.0, 12.271, 0.0], [-10.627, 6.135, 0.0], [0.0, 0.0, 14.181]]}, "structure": {"method": "r²SCAN+rVV10 in VASP 6.6.1 (our patched build), on a k-mesh of 3×3×3, through Γ, with our own optimiser. PBEsol first relaxed 6 starts with no symmetry in a cell of 72 atoms: the dopant on its site, with its neighbours moved out or in, with a bond broken in either of two ways, and shaken. r²SCAN+rVV10 then relaxed the lowest few there, each with the symmetry that it nearly had, and the best once more with no symmetry and a bond stretched. A form with less symmetry is taken only if it's lower by about 0.03 eV. In r²SCAN+rVV10, a dopant whose valence differs from the replaced atom's began with a moment, and unless one is given lost it, or was lower without it. A hybrid's own relaxation, which wasn't run, might trap a carrier that this leaves free.", "site": "Te site, beside 3 Mo", "point_group": "3m", "keeps_the_site's_symmetry": true, "dopant's_move_ang": 0.89, "bonds_ang": ["Mo 2.066", "Mo 2.066", "Mo 2.066"], "the_replaced_atom's_bonds_ang": ["Mo 2.722", "Mo 2.722", "Mo 2.722"], "atoms_near_the_dopant_ang": ["O 0.000 0.000 0.000", "Mo 0.000 1.829 0.962", "Mo -1.584 -0.914 0.962", "Mo 1.584 -0.914 0.962", "Te 0.000 0.000 2.995", "Te -1.703 2.982 -0.875", "Te 3.434 -0.016 -0.875", "Te 1.703 2.982 -0.875", "Te -1.731 -2.966 -0.875", "Te -3.434 -0.016 -0.875", "Te 1.731 -2.966 -0.875", "Mo 3.530 2.038 0.899", "Mo 0.000 -4.076 0.899", "Mo -3.530 2.038 0.899"]}, "lattice_strain": {"method": "r²SCAN+rVV10 in VASP 6.6.1 (our patched build): the doped cell's stress, less the undoped cell's and corrected for the plane waves' cutoff and the forces left on its atoms, over the host's stiffness. This is the strain that would free the cell, to first order, averaged over the dopant's orientations. It includes the free carriers' own effect. The bands below are at the undoped lattice, and the gap's further change is the undoped host's under this strain, in r²SCAN+rVV10.", "known_error": "Against measured lattices, for 17 dopants in Si, Ge, diamond, GaAs, GaSb and two oxides, the median error in the strain over the dopants' density was 0.25 Å³, or 9%, with every sign right, which passed our check. In those oxides, Nb's in SrTiO₃ was 1% too large, and Sn's in In₂O₃ 37% too small. It has no layered host.", "mean_linear_strain_percent": -0.235, "by_axis_percent": {"across c": -0.524, "along c": 0.343}, "linear_strain_over_the_dopants'_density_ang3": -4.34, "gap's_further_change_eV": 0.032}, "bands": {"method": "Each method is a self-consistent run in VASP 6.6.1 (our patched build) on the structure above, with a Gaussian smearing of 0.08 eV and no spin–orbit coupling. Our own script unfolds its orbitals by projecting them on the host's Bloch states. A doped cell's band edge is where most of the weight of the host's edge state has gone, so the dopant's own states may lie in the gap beyond it. Where the dopant splits degenerate states, an edge or valley is the mean of those that fold onto one k-point of the cell. Changes are from the same cell with no dopant, and an edge's own shift is against the mean potential at the cores of the host's atoms beyond the dopant's neighbours. A share on an atom is that of the weight within all the atoms' spheres. Carriers count as free where over half of their orbital (or 35%, if that gives a whole number of them) lies on the host's few states nearest the edge, or nearly all on its nearest dozen, and the edge itself holds some. Two filled orbitals that share one such state evenly count as one. The plane waves reach 430 eV, with the PAW files Mo_sv, O_GW and Te_GW. The array folds host states near the conduction edge onto each other, and the dopant's self-consistent potential mixes them. The scattering potential is the root-mean-square matrix element between those that first become nearly level, about 0.02 eV from the edge and 0.59 Å⁻¹ apart, times the cell's volume. Where a second band is nearly level at the same wavevector, the mean includes the element with it too, which may be zero by symmetry. In the Born approximation the rate of scattering between them goes as its square. It isn't a mobility, and says nothing of scattering between other states. It's left out where the dopant mixes them strongly with further levels.", "known_error": "For 11 isovalent dopants in tetrahedral hosts and In₂O₃, HSE06's change of gap, with the lattice free, always had the measured sign, and a median error of 0.02 eV, or 18% (15 to 34% in the meta-GGAs). It missed our check on the differences between one host's dopants. In our tests on F in ZnO and Al in Si, a cutoff of 620 eV with finer grids moved the meta-GGAs' change of gap, Fermi level and mass by at most 1%. For Al in 54 atoms of Si, a finer k-mesh moved HSE06's by 3%, 1% and under 1%. The array's shape matters. For 147 dopants in two shapes of cell, scaled to one concentration, r²SCAN's change of gap differed by a median of 0.012 eV (28% of it), and for one in ten by over 0.04 eV, or more than its own size.", "r²SCAN, a meta-GGA": {"k_mesh": "5×5×5, through Γ", "spin": "It was run without spin.", "outcome": "It gives no free carriers.", "undoped_gap_eV": 0.878, "gap_change_eV": -0.051, "conduction_edge": {"shift_eV": 0.014, "weight_kept_percent": 56, "on_the_dopant_percent": 0.1, "split_between": [{"shift_eV": 0.016, "weight_percent": 60}, {"shift_eV": 0.09, "weight_percent": 32}]}, "valence_edge": {"shift_eV": 0.064, "weight_kept_percent": 91, "on_the_dopant_percent": 1.7}, "gap_between_the_cell's_filled_and_empty_bands_at_the_k_points_run_eV": 0.816, "next_valleys": [{"band": "conduction", "at": "K", "from_the_edge_when_undoped_eV": 0.139, "change_eV": -0.059}, {"band": "valence", "at": "K", "from_the_edge_when_undoped_eV": 0.071, "change_eV": 0.092}], "scattering_potential_for_electrons_eV_ang3": 34.0}, "TASK, a meta-GGA made for band gaps": {"k_mesh": "5×5×5, through Γ", "spin": "It was run without spin.", "outcome": "It gives no free carriers.", "undoped_gap_eV": 1.085, "gap_change_eV": -0.019, "conduction_edge": {"shift_eV": 0.052, "weight_kept_percent": 79, "on_the_dopant_percent": 0.4, "split_between": [{"shift_eV": -0.048, "weight_percent": 13}, {"shift_eV": 0.052, "weight_percent": 79}]}, "valence_edge": {"shift_eV": 0.07, "weight_kept_percent": 91, "on_the_dopant_percent": 1.8}, "gap_between_the_cell's_filled_and_empty_bands_at_the_k_points_run_eV": 0.916, "next_valleys": [{"band": "conduction", "at": "K", "from_the_edge_when_undoped_eV": 0.027, "change_eV": -0.097}, {"band": "valence", "at": "K", "from_the_edge_when_undoped_eV": 0.04, "change_eV": 0.101}], "notes": ["The cell's own gap is narrower than that between these edges, since other states lie between them."]}, "LAK, a meta-GGA made for gaps and bonding": {"k_mesh": "5×5×5, through Γ", "spin": "It was run without spin.", "outcome": "It gives no free carriers.", "undoped_gap_eV": 0.941, "gap_change_eV": -0.026, "conduction_edge": {"shift_eV": 0.039, "weight_kept_percent": 92, "on_the_dopant_percent": 0.3, "split_between": [{"shift_eV": 0.018, "weight_percent": 66}, {"shift_eV": 0.091, "weight_percent": 27}]}, "valence_edge": {"shift_eV": 0.065, "weight_kept_percent": 91, "on_the_dopant_percent": 1.8}, "gap_between_the_cell's_filled_and_empty_bands_at_the_k_points_run_eV": 0.894, "next_valleys": [{"band": "conduction", "at": "K", "from_the_edge_when_undoped_eV": 0.172, "change_eV": -0.088}, {"band": "valence", "at": "K", "from_the_edge_when_undoped_eV": 0.025, "change_eV": 0.096}], "scattering_potential_for_electrons_eV_ang3": 32.0}, "no_result": {"HSE06": "It wasn't run in this cell."}, "agreement": "The methods agree on the number of free carriers. At the undoped lattice the gap narrows in r²SCAN, TASK and LAK."}, "run_times": ["PBEsol relaxation of a doped cell in VASP, 6 runs (72 atoms): 866 to 2,040 s each on 16 vCPUs (AMD EPYC).", "r²SCAN+rVV10 relaxation of a doped cell in VASP, 2 runs (72 atoms): 1,107 to 3,247 s each on 32 vCPUs (AMD EPYC).", "r²SCAN+rVV10 stress of the doped cell in VASP (72 atoms): 5,467 s on 32 vCPUs (AMD EPYC).", "r²SCAN+rVV10 stress of the undoped cell in VASP (72 atoms): 2,732 s on 32 vCPUs (Intel Xeon).", "r²SCAN bands of the doped cell in VASP (72 atoms): 2,492 s on 32 vCPUs (AMD EPYC).", "r²SCAN bands of the undoped cell in VASP (72 atoms): 2,384 s on 32 vCPUs (AMD EPYC).", "TASK bands of the doped cell in VASP (72 atoms): 2,064 s on 32 vCPUs (AMD EPYC).", "TASK bands of the undoped cell in VASP (72 atoms): 1,566 s on 32 vCPUs (AMD EPYC).", "LAK bands of the doped cell in VASP (72 atoms): 3,622 s on 32 vCPUs (AMD EPYC).", "LAK bands of the undoped cell in VASP (72 atoms): 2,715 s on 32 vCPUs (AMD EPYC)."]}